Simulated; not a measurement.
{"formula": "Ca2Cu4InGa3", "space_group": "P-4m2", "property": "orbital make-up of the electronic states", "method": {"name": "r²SCAN, with Löwdin's projections of the states", "program": "our DFT code", "known_error": "In our tests on 61 crystals, our DFT code and VASP agreed within 0.05 eV on a centre and 1 point on a share nine times in ten, but another choice of orbitals often changes a share by 10 to 60% of itself, and typically moves a centre by 0.1 eV, or by 0.3 for an early metal's d and 0.7 for a metal's p."}, "notes": ["Our DFT code projects the states on free atoms' orbitals, made orthogonal by Löwdin's method, and our own script averages over energy, so counts and shares are approximate.", "A shell's centre is the mean energy of the middle 80% of its filled states, over all its element's atoms, and its marks are the means around their 10% and 90% points. Its count includes its share of the bonds, so a formally empty shell has one too.", "Energies are from the Fermi level, and states are counted down to −12 eV, or −17 for In 5s, In 5p, Ga 4s and Ga 4p. A shell may have gaps between its marks, so its centre is a mean and needn't be a level. Weight in a distant band can pull a mark far out, and the centre too.", "Densities of states are of both spins, and are converged to about 5%, except beside narrow peaks and in dips. Those at the Fermi level are averaged over about 0.1 eV, so beside a steep edge they take in its tail.", "The rest of the states lies in shells that aren't named, such as most elements' outer s, or in no orbital, as between the atoms. Most metals' empty p shells aren't projected on, so their neighbours' counts and shares take in part of that weight.", "The empty d shell of Ca is projected on for the shares, and not for the counts.", "The d shell of Ca is wide enough to take in part of the neighbours' states, so its weight at the Fermi level can be too high.", "These states are calculated without spin–orbit coupling, which would split In 5p."], "structure": {"cell": {"a": 4.224, "c": 10.252}, "sites": [["Ca", "2g", 0, 0.5, 0.2387], ["Cu", "1a", 0, 0, 0], ["Cu", "1b", 0.5, 0.5, 0], ["Cu", "2g", 0, 0.5, 0.6472], ["In", "1c", 0.5, 0.5, 0.5], ["Ga", "1d", 0, 0, 0.5], ["Ga", "2g", 0, 0.5, 0.8829]], "relaxed_in": "r²SCAN", "starting_structure": "a calculated one from the Alexandria database"}, "values": {"filled_shells": {"Cu 3d": {"electrons_per_atom": 9.7, "centre_eV": -3.27, "lower_mark_eV": -4.0, "upper_mark_eV": -2.6}, "In 5s": {"electrons_per_atom": 1.2, "centre_eV": -5.74, "lower_mark_eV": -9.0, "upper_mark_eV": -1.6}, "In 5p": {"electrons_per_atom": 2.5, "centre_eV": -2.97, "lower_mark_eV": -7.5, "upper_mark_eV": -0.4}, "Ga 4s": {"electrons_per_atom": 1.4, "centre_eV": -6.34, "lower_mark_eV": -8.7, "upper_mark_eV": -1.6}, "Ga 4p": {"electrons_per_atom": 2.8, "centre_eV": -2.54, "lower_mark_eV": -5.7, "upper_mark_eV": -0.4}}, "states_at_the_fermi_level_per_eV_per_atom": 0.43, "mean_states_per_eV_per_atom_in_ranges_from_the_fermi_level": {"−1.5 to 0 eV": 0.44, "−0.3 to 0 eV": 0.46, "0 to 0.3 eV": 0.39, "0 to 1.5 eV": 0.35}, "shares_at_the_fermi_level_percent": {"Ga 4p": 43, "Ca 3d": 22, "In 5p": 11, "Cu 3d": 10, "Ga 4s": 3, "In 5s": 1, "the rest": 10}, "states_at_the_fermi_level_per_eV_per_atom_of_its_element": {"Ca 3d": 0.46, "Cu 3d": 0.11, "In 5s": 0.053, "In 5p": 0.45, "Ga 4s": 0.043, "Ga 4p": 0.61}}, "ground_state": {"method": "r²SCAN", "program": "our DFT code", "energy_above_hull_meV_per_atom": 47, "magnetic_order": "none"}, "notes_on_the_results": {"notes": ["Within 1.5 eV of the Fermi level the density of states, per eV and atom and averaged over about 0.1 eV, is highest (0.48) at −0.25 eV. Within 1.5 eV of the Fermi level it is lowest (0.29) at +1.25 eV."]}, "run_times": {"this_property": ["Our DFT code, r²SCAN single point with density of states, 2 runs (10 atoms, 324 k-points, 1,792-point k-mesh for the density of states): 37 to 42 s each on 16 vCPUs (AMD EPYC).", "Of these, the runs added for the analysis of the shells (methods run: r²SCAN) used 11 vCPU-minutes.", "Of these, the runs added for the analysis of the Fermi level (methods run: r²SCAN) used 9.9 vCPU-minutes.", "A calculation may also rest on runs that weren't added for it."]}}